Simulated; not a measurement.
{"formula": "CH10AlFN2O6P2", "space_group": "Cmcm", "property": "point defect", "of": {"defect": "Al vacancy"}, "method": {"name": "r²SCAN+rVV10 supercell at one k-point, searched from several starting structures in PBEsol, corrected for its size, and set against HSE06's band edges", "program": "VASP 6.6.1, with our DFT code for the band edges and the permittivity, and pydefect 0.10.1 for the correction"}, "notes": ["Charges from +1 to −3 were calculated, in a supercell of 92 atoms whose images lie 9.1 Å apart. There, at one mean-value k-point, away from Γ, VASP relaxed 33 defect structures with PBEsol, and then, with r²SCAN+rVV10, the best at each charge that the defect held. A relaxation stops, often at its first step in the second functional, once it is predicted to gain under 4 meV more in the first or 8 meV in the second, and that gain is counted. One that runs out of steps may have up to 50 meV left. The size correction (after Kumagai and Oba) uses a static permittivity of 4.6 to 5.6 by axis.", "Only the nearest neighbours are listed, so longer bonds may be left out.", "The remaining notes are on the crystal's structure and ground state.", "The gap in r²SCAN+rVV10 is typically 20 to 30% too narrow, by our tests."], "caution": "Some of these results are doubtful; see the notes after them.", "structure": {"cell": {"a": 16.613, "b": 7.374, "c": 7}, "sites": [["N", "8g", 0.1782, 0.238, 0.25], ["H", "8f", 0, 0.5167, 0.6261], ["H", "8g", 0.1764, 0.3792, 0.25], ["H", "8g", 0.2373, 0.1919, 0.25], ["H", "16h", 0.1477, 0.1944, 0.1301], ["Al", "4a", 0, 0, 0], ["C", "4c", 0, 0.5726, 0.25], ["P", "8g", 0.0885, 0.7166, 0.25], ["O", "8g", 0.1652, 0.6086, 0.25], ["O", "16h", 0.0807, 0.1639, 0.5701], ["F", "4c", 0, 0.0935, 0.25]], "relaxed_in": "r²SCAN+rVV10", "starting_structure": "a measured one from the Crystallography Open Database"}, "values": {"stable_charges": null, "transition_levels": null, "formation_energy_with_fermi_level_at_valence_band_top_eV": null, "formation_energy_with_fermi_level_in_mid_gap_eV": null}, "ground_state": {"method": "r²SCAN+rVV10", "program": "our DFT code", "energy_above_hull_meV_per_atom": 0, "magnetic_order": "none"}, "notes_on_the_results": {"notes": ["The band edges are HSE06's, by our DFT code, 7.3 eV apart. Aligned by the mean electrostatic potential, HSE06's valence-band top lies 0.71 eV below r²SCAN+rVV10's, and its conduction-band bottom 0.45 eV above r²SCAN+rVV10's, whose gap is 6.17 eV with the supercell's settings. Unless it is said below, a deep level stays put while those edges move, so its depth changes by that edge's shift.", "The defect's levels aren't settled, since at a charge of 0 a run didn't finish or didn't settle, and at a charge of +1 and −1 the whole cell rearranged.", "The study goes on without counting those runs of the defect, so none of the numbers below is settled. That leaves no calculated state at a charge of +1, though one there may be stable. It may lie far lower, so any formation energy below may be far too high, and any charge beyond those that were calculated is a guess. As the Fermi level rises through the gap, the defect's charge goes from 0 to −2, then −3. (0/−2) isn't settled: at a charge of −1, a state that holds its hole may be missing. The charge of 0 may not be stable at all, since the state at a charge of −1 may lie lower. (−2/−3) lies 4.50 eV above the valence-band top and 2.84 eV below the conduction-band bottom: its hole traps itself on a pair of O that were 2.52 Å apart. That comes from the closed shell's own orbital, counted from the band edge, which avoids the self-interaction that spreads such a carrier. This level moves with that edge, so HSE06's shift is no part of its depth.", "At a charge of −3, its 4 nearest O (at first 1.87 Å away) move about 0.35 Å outwards, and its 2 nearest F (at first 1.88 Å away) move about 0.35 Å outwards. At a charge of 0, with one unpaired electron and 93% of the atoms' spin on two O, one O atom nearby moves 2.8 Å, and then has 1 O at 1.34 Å. At a charge of −2 the defect has the trapped hole. It is shared by two O, which close from 2.52 to 2.29 Å and hold 66% and 29% of its orbital. Farther out, one H at 1.56 Å moves most, by 0.67 Å outwards.", "Formation energy, not settled: 5.67 eV with the Fermi level in mid-gap (9.10 eV at the valence-band top and −4.50 eV at the conduction-band bottom), with a chemical potential, counted from the element at 0 K, of −4.80 eV for Al, in equilibrium with elemental C, N₂ gas at 1000 K and 1 bar, solid NH₄AlF₄ from the Materials Project, solid (NH₄)₄P₄O₁₂ from the Materials Project and solid AlP₃O₉ from the Materials Project. By these energies the crystal can't form from F₂, H₂, N₂ and O₂ at 1000 K and 1 bar (−1.09 eV for F, −0.71 eV for H, −1.03 eV for N and −1.10 eV for O), so the growth that needs the least of those gases is taken, whether or not it is the best. Under the conditions that favour it least, it costs 0.55 eV more. Where the energy is below zero, the defect would form until it had moved the Fermi level.", "At a charge of −2 the defect can capture an electron from the conduction-band bottom, which frees 2.84 eV. Its luminescence isn't settled, since its levels aren't, so these numbers are only for information. The atoms then move, by 4.0 amu^½ Å in mass-weighted distance, and give 1.61 eV to phonons, so the emission peaks at 1.23 eV. Of that relaxation, 0.49 eV is the correction for the cell's size, mostly for the ions' polarisation beyond it. The motion and its forces are only those within the cell. By the forces that set off that motion, the phonons' mean energy is 103 meV, and so the Huang–Rhys factor is 16. That makes the band 0.96 eV wide at half its height in the cold, and 0.98 eV at 300 K. The two states' parabolas cross 0.24 eV up, which is the classical barrier to capture without light. Any error in HSE06's gap passes into these energies.", "At a charge of +1, 0 and −1 at least one starting structure didn't settle, or rearranged the whole cell, and is left out. At a charge of −1 or above, the vacancy's holes can bond the anions around it in many ways. So further starting structures brought those anions together, or moved one towards the empty site. The most promising new structures, if any, were also relaxed in r²SCAN+rVV10, and count where it finds them clearly lower. A still lower one isn't ruled out.", "These further numbers aren't settled. States at a charge of +1 and −1 aren't counted, since the whole cell rearranged. If they are counted, then by r²SCAN+rVV10's own states, at +1, 0, −1, −2 and −3, without the trapped one, (+1/−1) lies 1.71 eV above the valence-band top, (−1/−3) lies 3.40 eV above the valence-band top and the metastable (−1/−2) lies 3.46 eV above the valence-band top."], "on_the_method": {"known_error": "This sort of defect wasn't checked systematically, but donors' levels deeper than 0.1 eV were 0.4 eV from measured ones on average, and anion vacancies' 0.6 eV; formation energies were 0.5 eV off for Schottky and Frenkel pairs, nearly all in halides, and a like calculation of neutral oxygen vacancies was 0.8 eV off."}}, "run_times": {"this_property": ["Our DFT code, r²SCAN single point (46 atoms, 24 k-points): 11 s on 4 vCPUs (AMD EPYC).", "Our DFT code, r²SCAN single point (46 atoms, 90 k-points): 11 s on 16 vCPUs (AMD EPYC).", "Our DFT code, r²SCAN single point with band energies, 2 runs (46 atoms, 24 k-points): 8 s (bands at 18 k-points) and 11 s (bands at 33 k-points) on 16 vCPUs (AMD EPYC).", "Our DFT code, HSE06 single point with band energies (46 atoms, 3×3×3 k-mesh, bands at 2 k-points): 2.1 min on 16 vCPUs (AMD EPYC).", "Our DFT code, r²SCAN single point with band energies (46 atoms, 48 k-points, bands at 4 k-points): 8 s on 16 vCPUs (AMD EPYC).", "Our DFT code, r²SCAN DFPT Γ-point phonons, permittivity and Born charges with their ground state (46 atoms, 24 k-points, further k-points of its own for the field's response): 65 s on 16 vCPUs (AMD EPYC).", "pydefect, finite-size charge corrections, 49 runs: 2 to 5 s each on 4 vCPUs, summing to 2.2 min.", "Its runs, timed or not, include those on the perfect crystal, and any on an element, but not those behind its hull of competing phases."]}}